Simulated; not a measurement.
{"material": "amorphous La₀.₆Hf₀.₄O₁.₇ on 4H-SiC", "family": "amorphous insulators on GaN and silicon carbide", "design": {"channel": "4H-SiC", "host": "La", "guest": "Hf", "share": 0.4, "nitrogen": 0}, "what": "one cell of amorphous La₀.₆Hf₀.₄O₁.₇", "formula": "Hf15La22O63", "method": "Quenched from the melt with the learned potential PET-MAD, which also gave the vibrations, and relaxed with its cell in r²SCAN (our DFT code). The gap with vibrations is from one snapshot, so its difference from the gap at rest is noisy. A gap is at Γ. It passes over one filled level for every 20 anions, and up to as many empty ones that are spread over fewer than ten atoms. The optical permittivity is from r²SCAN in VASP.", "check_against_measurements": {"summary": "Barriers for holes were compared with 18 photoemission values from three groups, mostly of simple oxides on GaN. A change of insulator within one group's values was 0.63 eV off, against 1.03 eV for predicting no change, but among the metal oxides alone it was hardly better than predicting no change. Barriers for electrons failed the same check (1.6 eV off, no better than no change), and oxynitrides, the interface's own dipole and the other properties are unchecked.", "properties": {"barrier for holes": {"bar": "missed, with an error in a change of 0.63 eV, where 0.5 was allowed and predicting no change gives 1.03", "least_change_taken_as_resolved": "0.65 eV"}}, "failed": {"barrier for electrons": "an error in a change of 1.63 eV, against a bar of 0.50 and 1.60 for predicting no change"}}, "known_limit": "Against 12 measured cases on GaN and SiC, ten of this method's conduction edges were within about 0.8 eV, as often high as low. MgO's was about 3 eV too low, and that of an oxide of Al and Ti 1.5 eV too high. So a change in the barrier for electrons between insulators was no better than predicting none.", "caveats": ["By our own rule, a cell is partly crystallised if its cations' strongest Bragg peak is over half a perfect crystal's. Glassy ones have 0.15 to 0.4 of it, and some lie between.", "The hybrid's gaps of these glasses can miss those of real films by about 2 eV either way. Silica's is 9.9 eV against a measured 8.9 (Afanas'ev and Stesmans, 2000), and MgO's barriers on GaN are 2.3 eV for holes and 0.1 for electrons, against a measured 1.2 and 2.8 (Supardan and colleagues, 2019)."], "quench_ps": 13.8, "partly_crystallised": true, "density_g_cm3": 7.262, "optical_permittivity_zz": 4.147, "gap_ev": {"r2scan": 4.226, "hse06": 5.288, "dielectric_dependent_pbe0": 5.948, "dielectric_dependent_pbe0_with_vibrations": 5.666}, "cations": {"Hf": {"anions_around": 6.133, "median_bond_angstrom": 2.095}, "La": {"anions_around": 6.727, "median_bond_angstrom": 2.465}}, "largest_force_left_ev_angstrom": 0.048, "structure_from_learned_potential": {"lattice_angstrom": [[11.528, 0.0, 0.0], [0.0, 11.528, 0.0], [0.0, 0.0, 11.528]], "sites_fractional": [["La", 0.3495, 0.3125, 0.9298], ["La", 0.1722, 0.8227, 0.1943], ["O", 0.0419, 0.4983, 0.6024], ["Hf", 0.4652, 0.4295, 0.1873], ["Hf", 0.8647, 0.837, 0.2307], ["O", 0.2341, 0.5933, 0.7774], ["La", 0.0135, 0.3295, 0.4502], ["Hf", 0.5255, 0.1449, 0.2143], ["O", 0.1224, 0.9783, 0.3536], ["O", 0.623, 0.4644, 0.4748], ["La", 0.6981, 0.6212, 0.3984], ["O", 0.2272, 0.6452, 0.2374], ["O", 0.9904, 0.7945, 0.5819], ["Hf", 0.01, 0.9582, 0.4944], ["O", 0.7151, 0.8239, 0.3388], ["O", 0.6551, 0.1829, 0.0992], ["O", 0.8782, 0.9774, 0.3671], ["La", 0.16, 0.4679, 0.1873], ["O", 0.4145, 0.2653, 0.1303], ["O", 0.1834, 0.3042, 0.5648], ["Hf", 0.7534, 0.3212, 0.1674], ["La", 0.1933, 0.1375, 0.6988], ["O", 0.7036, 0.4815, 0.7197], ["O", 0.8931, 0.6367, 0.7618], ["O", 0.8291, 0.3432, 0.5521], ["O", 0.6913, 0.7575, 0.6901], ["O", 0.2546, 0.8032, 0.9975], ["O", 0.5232, 0.6804, 0.5133], ["La", 0.3836, 0.9565, 0.9287], ["O", 0.5823, 0.3009, 0.2959], ["La", 0.7639, 0.06, 0.9714], ["O", 0.0001, 0.1269, 0.5445], ["Hf", 0.519, 0.8049, 0.6368], ["O", 0.9961, 0.819, 0.0826], ["Hf", 0.0203, 0.6426, 0.4597], ["La", 0.3185, 0.9674, 0.4558], ["La", 0.3428, 0.6334, 0.4051], ["La", 0.3531, 0.6406, 0.9379], ["O", 0.6054, 0.4113, 0.0778], ["Hf", 0.6826, 0.3044, 0.4524], ["O", 0.004, 0.8221, 0.8303], ["O", 0.7849, 0.7112, 0.1433], ["La", 0.6832, 0.377, 0.8818], ["La", 0.3639, 0.2942, 0.4651], ["Hf", 0.6926, 0.5669, 0.1096], ["La", 0.9567, 0.1161, 0.234], ["O", 0.8196, 0.4456, 0.0387], ["O", 0.3828, 0.138, 0.8303], ["O", 0.5654, 0.9435, 0.5394], ["O", 0.6899, 0.618, 0.9399], ["O", 0.9871, 0.7595, 0.3308], ["O", 0.6943, 0.1752, 0.8098], ["O", 0.6129, 0.0269, 0.3087], ["O", 0.8984, 0.3563, 0.781], ["O", 0.1789, 0.2923, 0.0495], ["O", 0.8196, 0.257, 0.3196], ["O", 0.5398, 0.2839, 0.5668], ["La", 0.5206, 0.5069, 0.6525], ["Hf", 0.8647, 0.4922, 0.6652], ["O", 0.191, 0.9785, 0.8403], ["O", 0.753, 0.4815, 0.2535], ["La", 0.9296, 0.6634, 0.9661], ["O", 0.3527, 0.8368, 0.6163], ["O", 0.0613, 0.525, 0.0162], ["O", 0.7097, 0.1384, 0.5222], ["O", 0.1066, 0.2598, 0.2851], ["La", 0.5361, 0.8436, 0.207], ["O", 0.4887, 0.4152, 0.8327], ["O", 0.7784, 0.8602, 0.8748], ["O", 0.8571, 0.5978, 0.5167], ["O", 0.3519, 0.1208, 0.584], ["O", 0.9529, 0.0756, 0.8757], ["O", 0.3347, 0.4807, 0.5692], ["O", 0.1816, 0.6833, 0.5093], ["O", 0.3543, 0.4852, 0.0672], ["O", 0.3469, 0.4397, 0.3145], ["O", 0.4893, 0.6871, 0.7795], ["O", 0.1572, 0.9627, 0.5899], ["Hf", 0.8587, 0.808, 0.7129], ["La", 0.241, 0.1541, 0.181], ["O", 0.3719, 0.8283, 0.3107], ["O", 0.4466, 0.0157, 0.1183], ["O", 0.3819, 0.1337, 0.3312], ["O", 0.5181, 0.7949, 0.0042], ["Hf", 0.1951, 0.4566, 0.6718], ["O", 0.0484, 0.5063, 0.3579], ["La", 0.0083, 0.339, 0.9523], ["Hf", 0.7122, 0.9789, 0.4472], ["La", 0.1722, 0.7841, 0.6953], ["Hf", 0.056, 0.9516, 0.9414], ["O", 0.1143, 0.0248, 0.0922], ["O", 0.8806, 0.2261, 0.0813], ["O", 0.5451, 0.6016, 0.2101], ["O", 0.8352, 0.9793, 0.1377], ["Hf", 0.6283, 0.7654, 0.869], ["O", 0.8331, 0.952, 0.6014], ["O", 0.1851, 0.3367, 0.7993], ["La", 0.8521, 0.1664, 0.6773], ["La", 0.5328, 0.1134, 0.6826], ["O", 0.5366, 0.9182, 0.7908]]}, "structure_after_r2scan": {"lattice_angstrom": [[11.676, 0.088, 0.106], [0.088, 11.607, -0.051], [0.106, -0.051, 11.375]], "sites_fractional": [["La", 0.3417, 0.3216, 0.9252], ["La", 0.1741, 0.821, 0.1957], ["O", 0.0315, 0.4811, 0.6041], ["Hf", 0.4641, 0.435, 0.1875], ["Hf", 0.8692, 0.8352, 0.2299], ["O", 0.2318, 0.5957, 0.7827], ["La", 0.0158, 0.3226, 0.4553], ["Hf", 0.5242, 0.149, 0.2125], ["O", 0.1254, 0.973, 0.3508], ["O", 0.6413, 0.4646, 0.4815], ["La", 0.7056, 0.6221, 0.3967], ["O", 0.2022, 0.6483, 0.2758], ["O", 0.9997, 0.7938, 0.5811], ["Hf", 0.0121, 0.9556, 0.4942], ["O", 0.7169, 0.8271, 0.3372], ["O", 0.655, 0.1861, 0.0966], ["O", 0.8808, 0.9785, 0.3652], ["La", 0.1586, 0.4705, 0.1941], ["O", 0.4142, 0.2721, 0.1291], ["O", 0.1884, 0.3075, 0.5607], ["Hf", 0.7527, 0.3207, 0.166], ["La", 0.1942, 0.1402, 0.7002], ["O", 0.7024, 0.4851, 0.7263], ["O", 0.8925, 0.6353, 0.7619], ["O", 0.829, 0.3386, 0.5534], ["O", 0.6929, 0.7631, 0.6809], ["O", 0.2706, 0.7967, 0.0038], ["O", 0.5323, 0.676, 0.5066], ["La", 0.3826, 0.9566, 0.9307], ["O", 0.5768, 0.3025, 0.3005], ["La", 0.7634, 0.0595, 0.9713], ["O", 0.0035, 0.1241, 0.5476], ["Hf", 0.5188, 0.8037, 0.6278], ["O", 0.9998, 0.8184, 0.0834], ["Hf", 0.0211, 0.6357, 0.4585], ["La", 0.3178, 0.9718, 0.451], ["La", 0.3415, 0.64, 0.4196], ["La", 0.3632, 0.6356, 0.9309], ["O", 0.6061, 0.4137, 0.0804], ["Hf", 0.6845, 0.3024, 0.4535], ["O", 0.002, 0.8217, 0.8297], ["O", 0.7939, 0.7036, 0.149], ["La", 0.679, 0.3736, 0.8821], ["La", 0.3685, 0.2964, 0.4644], ["Hf", 0.6943, 0.5673, 0.1083], ["La", 0.956, 0.1158, 0.231], ["O", 0.8157, 0.4439, 0.0322], ["O", 0.3751, 0.1414, 0.8334], ["O", 0.5659, 0.9437, 0.5351], ["O", 0.6891, 0.6266, 0.9412], ["O", 0.985, 0.761, 0.3367], ["O", 0.6892, 0.1725, 0.81], ["O", 0.6137, 0.0323, 0.3065], ["O", 0.8903, 0.3538, 0.7841], ["O", 0.1769, 0.2972, 0.0487], ["O", 0.8143, 0.2528, 0.318], ["O", 0.5403, 0.2875, 0.5695], ["La", 0.5251, 0.5054, 0.6505], ["Hf", 0.8612, 0.489, 0.6661], ["O", 0.189, 0.9713, 0.84], ["O", 0.7528, 0.4791, 0.252], ["La", 0.9297, 0.664, 0.9665], ["O", 0.3525, 0.8139, 0.5874], ["O", 0.055, 0.525, 0.0264], ["O", 0.7082, 0.1369, 0.5258], ["O", 0.1062, 0.2561, 0.2829], ["La", 0.5363, 0.846, 0.2075], ["O", 0.4844, 0.429, 0.8411], ["O", 0.7765, 0.8623, 0.8688], ["O", 0.8602, 0.6045, 0.5208], ["O", 0.3532, 0.1208, 0.5845], ["O", 0.9519, 0.0753, 0.8735], ["O", 0.3429, 0.4775, 0.5741], ["O", 0.1744, 0.6392, 0.5401], ["O", 0.3506, 0.4931, 0.0733], ["O", 0.3497, 0.4486, 0.3197], ["O", 0.4936, 0.6901, 0.7731], ["O", 0.1597, 0.9614, 0.5886], ["Hf", 0.8598, 0.8043, 0.7075], ["La", 0.2422, 0.1563, 0.1751], ["O", 0.369, 0.8272, 0.3058], ["O", 0.4471, 0.0215, 0.117], ["O", 0.3791, 0.1359, 0.3281], ["O", 0.5291, 0.8101, 0.0026], ["Hf", 0.1928, 0.4674, 0.6636], ["O", 0.0316, 0.4973, 0.3561], ["La", 0.0053, 0.344, 0.9521], ["Hf", 0.7132, 0.9805, 0.4428], ["La", 0.1728, 0.7844, 0.6973], ["Hf", 0.0516, 0.9523, 0.9406], ["O", 0.1165, 0.0246, 0.0894], ["O", 0.8803, 0.2263, 0.0793], ["O", 0.5474, 0.6057, 0.2082], ["O", 0.8403, 0.977, 0.1329], ["Hf", 0.6305, 0.7684, 0.8627], ["O", 0.8387, 0.9497, 0.5974], ["O", 0.1821, 0.3455, 0.7944], ["La", 0.8506, 0.164, 0.6776], ["La", 0.5322, 0.112, 0.6812], ["O", 0.5256, 0.9189, 0.7813]]}, "run_times": ["r²SCAN and HSE06 on the channel's crystal in our DFT code (8 atoms): 8 s on 16 vCPUs (Intel Xeon).", "melt, quench and vibrations of the glass with PET-MAD, 6 runs (100 atoms): 1,805 to 3,463 s each on 4 vCPUs (AMD EPYC).", "r²SCAN relaxation of the glass in our DFT code, 6 runs (100 atoms): 272 to 474 s each on 16 vCPUs (AMD EPYC, Intel Xeon).", "levels of the glass in our DFT code, once with HSE06 and twice with dielectric-dependent PBE0, 6 runs (100 atoms): 453 to 999 s each on 16 vCPUs (AMD EPYC, Intel Xeon).", "melt and quench of the insulator on the channel with PET-MAD, 10 runs (269 atoms): 678 to 1,747 s each on 16 vCPUs (AMD EPYC, Intel Xeon).", "r²SCAN relaxation of the stack in our DFT code, 10 runs (365 atoms): 218 to 701 s each on 16 vCPUs (AMD EPYC, Intel Xeon)."]}